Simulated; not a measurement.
{"formula": "Sr4GeS5", "space_group": "I4", "property": "phonon spectrum", "method": {"name": "harmonic phonons by finite displacements in r²SCAN+rVV10", "program": "Our DFT code for the forces and phonopy 4.13 for the interpolation, with our own scripts for the force constants and sums", "known_error": "In our tests of r²SCAN, 11 of 136 crystals with a measured structure had an imaginary mode, and in 7 crystals whose lowest mode was at 20i to 73i cm⁻¹, VASP's lay within 9 cm⁻¹ of it."}, "notes": ["The force constants are from frozen waves at 4 distinct wavevectors, on a superlattice that is at least 11 Å across.", "The LO–TO splitting is from Born charges and ε∞ found by perturbation theory in our DFT code with r²SCAN.", "The optical frequencies at Γ are without the shift of the longitudinal modes.", "The zone's boundary is listed only where a wave doubles the cell.", "The dispersion's lines are in the reciprocal axes of the conventional cell, and run from Γ up to the wave that doubles the primitive cell. A point with * is interpolated, which is least sure for the lowest branches, and can make a real mode imaginary. At ζ = 0 the longitudinal modes have their shift for that direction. A mode with * that lies below the lowest calculated one may be the interpolation's own error.", "A negative frequency is an imaginary one.", "Wavevectors q are in the reciprocal axes of the conventional cell. After ≡ comes the shortest equivalent one.", "The remaining notes are on the crystal's structure and ground state.", "The gap in r²SCAN+rVV10 is typically 20 to 30% too narrow, by our tests."], "caution": "Some of these results are doubtful; see the notes after them.", "structure": {"cell": {"a": 9.37, "c": 5.976}, "sites": [["Sr", "8c", 0.1006, 0.2996, 0], ["Ge", "2a", 0, 0, 0.4682], ["S", "2a", 0, 0, 0.0734], ["S", "8c", 0.0974, 0.2937, 0.4987]], "relaxed_in": "r²SCAN+rVV10", "starting_structure": "a calculated one from the Alexandria database"}, "values": {"has_imaginary_modes": true, "most_imaginary_frequency_cm-1": -44, "most_imaginary_at": "q = (1/2, 0, 1/2)", "highest_frequency_cm-1": 319, "optical_frequencies_at_gamma_cm-1": [-36, -36, 94, 100, 101, 101, 113, 115, 133, 133, 140, 141, 147, 147, 175, 188, 208, 212, 212, 220, 224, 224, 225, 239, 239, 243, 273], "highest_longitudinal_frequency_at_gamma_cm-1": 319, "frequencies_at_zone_boundary_cm-1": {"q = (1/2, 0, 1/2)": [-44, -18, 74, 87, 90, 95, 103, 107, 109, 112, 125, 136, 145, 147, 150, 154, 171, 176, 192, 204, 209, 212, 216, 220, 228, 242, 251, 258, 262, 307], "q = (0, 0, 1) ≡ (1, 0, 0)": [-35, -35, 69, 69, 73, 79, 83, 86, 88, 88, 108, 108, 128, 144, 148, 158, 158, 177, 208, 208, 213, 214, 216, 225, 225, 231, 252, 252, 252, 274], "q = (1/2, 1/2, 0)": [-31, 45, 64, 65, 69, 82, 82, 95, 106, 109, 115, 121, 122, 135, 140, 147, 158, 168, 202, 206, 212, 217, 219, 222, 224, 236, 238, 266, 270, 274]}, "dispersion_cm-1": {"(ζ, 0, 0)": {"ζ = 0": [-36, 0, 0, 0, 72, 94, 100, 101, 102, 113, 115, 133, 135, 140, 141, 147, 175, 182, 188, 208, 213, 215, 220, 224, 225, 236, 239, 243, 273, 292], "ζ = 1/2*": [-33, 37, 44, 57, 76, 79, 92, 92, 100, 103, 118, 120, 126, 127, 152, 152, 156, 175, 202, 207, 211, 216, 217, 224, 230, 235, 237, 251, 274, 279], "ζ = 1": [-35, -35, 69, 69, 73, 79, 83, 86, 88, 88, 108, 108, 128, 144, 148, 158, 158, 177, 208, 208, 213, 214, 216, 225, 225, 231, 252, 252, 252, 274]}, "(ζ, ζ, 0)": {"ζ = 0": [-36, 0, 0, 0, 72, 94, 100, 101, 102, 113, 115, 133, 135, 140, 141, 147, 175, 182, 188, 208, 213, 215, 220, 224, 225, 236, 239, 243, 273, 292], "ζ = 1/4*": [-30, 28, 43, 59, 70, 84, 87, 100, 106, 110, 113, 117, 131, 133, 148, 154, 164, 174, 197, 206, 212, 217, 218, 221, 230, 234, 238, 251, 274, 285], "ζ = 1/2": [-31, 45, 64, 65, 69, 82, 82, 95, 106, 109, 115, 121, 122, 135, 140, 147, 158, 168, 202, 206, 212, 217, 219, 222, 224, 236, 238, 266, 270, 274]}, "(0, 0, ζ)": {"ζ = 0": [-36, -36, 0, 0, 0, 97, 100, 101, 101, 114, 115, 133, 133, 141, 142, 147, 147, 175, 188, 213, 213, 220, 224, 224, 225, 239, 239, 243, 247, 319], "ζ = 1/2*": [-51, -37, 59, 59, 93, 102, 107, 108, 108, 112, 127, 137, 141, 157, 161, 164, 166, 171, 190, 205, 207, 211, 222, 222, 227, 249, 250, 254, 254, 307], "ζ = 1": [-35, -35, 69, 69, 73, 79, 83, 86, 88, 88, 108, 108, 128, 144, 148, 158, 158, 177, 208, 208, 213, 214, 216, 225, 225, 231, 252, 252, 252, 274]}}, "density_of_states": {"bin_width_cm-1": 20, "percent_of_modes": [0, 2, 2, 5, 10, 12, 8, 11, 6, 3, 14, 10, 7, 3, 1, 2], "percent_imaginary": 4.8}, "mean_frequency_cm-1": null, "zero_point_energy_meV_per_atom": null, "vibrational_entropy_J_per_K_mol_atoms": null, "isochoric_heat_capacity_J_per_K_mol_atoms": null}, "ground_state": {"method": "r²SCAN+rVV10", "program": "our DFT code", "energy_above_hull_meV_per_atom": 69, "magnetic_order": "none"}, "notes_on_the_results": {"notes": ["There are imaginary modes at 4 of the 4 wavevectors that were calculated. The lowest calculated mode is 44i cm⁻¹ at q = (1/2, 0, 1/2). It has 67% of its kinetic energy on Ge, 22% on S and 11% on Sr, and moves the atoms mostly perpendicular to c. Ge moves furthest. So the crystal would distort at 0 K, unless zero-point motion prevents it. Heat can make such a structure stable, which harmonic phonons can't show.", "The sums over the modes don't count as values, since they need every mode to be real. With every imaginary mode, which is 4.8% of all, taken as a real one of the same size, the sums over the zone give a mean frequency of 158 cm⁻¹, a zero-point energy of 29.3 meV per atom, and at 298 K an entropy of 36.0 and a heat capacity of 23.6 J/(K·mol of atoms). The lowest gap in the spectrum runs from 182 to 188 cm⁻¹."]}, "run_times": {"this_property": ["Our DFT code, r²SCAN+rVV10 single point, 17 runs (10 atoms, 64 k-points): 11 to 26 s each on 4 vCPUs (AMD EPYC), summing to 6.0 min.", "Our DFT code, r²SCAN+rVV10 single point, 55 runs (20 atoms, 32 k-points): 8 to 19 s each on 16 vCPUs (AMD EPYC), summing to 12 min.", "Our DFT code, r²SCAN DFPT permittivity and Born charges with their ground state (10 atoms, 81 k-points, further k-points of its own for the field's response): 35 s on 16 vCPUs (AMD EPYC).", "phonopy, phonon spectrum and thermal properties from given force constants (10 atoms): 3 s on 4 vCPUs (AMD EPYC).", "phonopy, phonon density of states from given force constants (10 atoms): 2 s on 4 vCPUs (AMD EPYC).", "phonopy, phonon dispersion from given force constants (10 atoms): 2 s on 4 vCPUs (AMD EPYC).", "Together these used 3.8 vCPU-hours."]}}